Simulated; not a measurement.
{"property": "adsorption energy", "adsorbate": "SiH3(NEt2)", "adsorbate_name": "(diethylamino)silane", "adsorbate_formula": "C4H13NSi", "surface": "bare C54-TiSi₂(001)", "series": ["Adsorption of the monoaminosilanes on bare C54-TiSi₂(001), changing the amino group", "Adsorption of SiH3(NEt2) on bare silicides and aluminides, changing the compound"], "definition": "The energy of the slab with one adsorbate, less those of the relaxed clean slab and the free adsorbate, so that a negative one means binding. It has no zero-point, thermal or spin–orbit term.", "method": "Plane-wave PAW DFT, with a dipole correction and Gaussian smearing of 0.2 eV, extrapolated to none. r²SCAN+rVV10 relaxed the slabs at a cutoff of 570 eV with a shifted 2×2 mesh, and their energies are single points with a Γ-centred 3×3 mesh. rev-vdW-DF2, vdW-DF2 and optB88-vdW each relaxed the lowest structure and its references again, with no search of its own (so a looser form may be lower in it) and with the slab scaled to its own lattice, at 510 eV (570 for vdW-DF2 and optB88-vdW). The free adsorbate is in a box, at Γ with 0.01 eV of smearing, relaxed from a conformer that the learned potential OrbMol chose. The DFT code's cutoffs are the middle of a smooth edge, and its single points have its search for lower electronic states. The slab's runs have no spin.", "slab": "The slab was cut from the bulk crystal, with 4 atomic layers. The lowest 2 are held at the bulk's places. Its cell has 32 Ti and 64 Si, and one adsorbate on one side, which is 0.64 per nm².", "search": "The learned potential PET-MAD with D3 and another learned potential proposed poses from 240 starts and 48 further moves. DFT took a few steps in 10 trials, and went on to relax 4. The search was for the whole molecule, and didn't look for its reactions, whose products may lie much lower. Starts were put in contact, so a barrier may lie between the gas and a structure here.", "known_errors": "This sort of face wasn't checked against measurements. On others r²SCAN+rVV10 mostly bound small adsorbates too strongly, with mean errors of 23% for atoms, radicals and CO on bare metals, 31% for other molecules there and 41% on bare conducting compounds. Against the RPA on its own structures, on Cu, Ru, Mo and TiN, r²SCAN+rVV10 bound molecules more strongly by 0.42 eV on average (44%, in 38 cases), and atoms and radicals by 0.45 eV (12%, in 17). rev-vdW-DF2 did so by 21% and 13%. In 70 random cases, two searches that were at least as thorough as this one differed by over 0.05 eV in five (by up to 1.2 eV, or about 50%), and in a sixth only one of them found a minimum with the molecule whole. So a lower structure is missed in a few per cent or more. In 25 cases, 1.3 to 2 times the area moved the energy by 0.02 eV on average (1%), and 0.19 at most. On ten metallic faces two more held layers moved CO's and O's energies by 0.06 eV on average (2%), and by 0.13 at most.", "notes": ["This four-layer slab takes a slight (2×1) distortion, which is calculated and not a measured one.", "The energies here count from a higher, metastable form."], "adsorption_energy_eV": {"r²SCAN+rVV10": -1.63, "rev-vdW-DF2": -1.47, "vdW-DF2": null, "optB88-vdW": null}, "why_null": {"vdW-DF2": "The slab doesn't keep its form in that functional, where atoms of the clean one moved by up to 1.0 Å.", "optB88-vdW": "The slab doesn't keep its form in that functional, where atoms of the clean one moved by up to 1.1 Å."}, "agreement": "The 2 functionals agree on the sign. They span 0.16 eV, or 10% of r²SCAN+rVV10's value.", "in_r²SCAN+rVV10": {"geometry": {"about": "A bond here is a distance within 0.4 Å of the sum of two covalent radii, or 0.3 Å with H.", "binding": "Its N is bonded to 1 Ti of the surface; 1 of its H is bonded to 1 Ti of the surface; its Si is bonded to 1 Si of the surface. Within the slab 1 Si–Si and 3 Si–Ti bonds opened and 1 Si–Ti and 1 Si–Si bonds formed.", "bonds_to_the_surface": {"adsorbate N (which had bonds to 2 C and 1 Si) to surface Ti": {"ang": [2.15], "bond_index_ICOBI": [0.47]}, "adsorbate H (which had bonds to 1 Si) to surface Ti": {"ang": [1.83], "bond_index_ICOBI": [0.31]}, "adsorbate Si (which had bonds to 3 H and 1 N) to surface Si": {"ang": [2.56], "bond_index_ICOBI": [0.53]}}, "height_of_its_lowest_Si_over_the_outermost_Si_and_Ti_ang": 1.97, "its_most_changed_bonds_free_and_adsorbed_ang": {"Si–N": [[1.716, 1.945]], "Si–H": [[1.484, 1.688], [1.484, 1.494], [1.496, 1.494]], "C–N": [[1.459, 1.489], [1.46, 1.488]]}, "angles_free_and_adsorbed_deg": {"at its bonded N": [[116.2, 119.2, 119.9], [109.6, 111.3, 112.3]]}, "largest_move_in_the_slab_but_for_H_ang": {"Si": 1.17}, "shortest_distance_to_its_periodic_images_ang": 7.32}, "parts_of_the_energy_eV": {"straining_the_slab": 0.29, "straining_the_adsorbate": 3.14, "joining_the_two_in_those_shapes": -5.06}, "rVV10's_term_within_the_whole_eV": -0.51, "bader_charges_e": {"net_on_the_adsorbate's_atoms": -0.56, "at_its_closest_bonds_before_and_after": {"adsorbate N (which had bonds to 2 C and 1 Si)": [-1.54, -1.42], "adsorbate H (which had bonds to 1 Si)": [-0.7, -0.67], "surface Ti": [1.23, 1.4], "adsorbate Si (which had bonds to 3 H and 1 N)": [2.9, 2.21]}}, "dipole_of_the_free_adsorbate_debye": 1.23, "work_function_clean_and_covered_eV": [3.84, 3.77], "d_band_centre_of_the_clean_site_from_the_fermi_level_eV": {"Ti": 0.96}, "other_relaxed_structures": [{"binding": "1 of its H is bonded to 1 Ti of the surface; its N is bonded to 1 Ti of the surface; its Si is bonded to 1 Ti of the surface.", "closest_bonds": ["adsorbate H (which had bonds to 1 Si) to surface Ti, 1.81 Å", "adsorbate N (which had bonds to 2 C and 1 Si) to surface Ti, 2.25 Å"], "energy_from_the_same_zero_eV": -1.58}, {"binding": "Its Si is bonded to 1 Ti of the surface; 2 of its H are each bonded to 1 Ti of the surface.", "closest_bonds": ["adsorbate Si (which had bonds to 3 H and 1 N) to surface Ti, 2.64 Å", "adsorbate H (which had bonds to 1 Si) to surface Ti, 1.87 Å"], "energy_from_the_same_zero_eV": -1.47}, {"binding": "3 of its H are each bonded to 1 Ti of the surface; its Si is bonded to 1 Si and 2 Ti of the surface.", "closest_bonds": ["adsorbate H (which had bonds to 1 Si) to surface Ti, 1.87 Å", "adsorbate H (which had bonds to 1 Si) to surface Ti, 1.88 Å"], "energy_from_the_same_zero_eV": -1.41}], "structure": {"about": "In Å, from the slab's nearest atom, with z along the outward normal.", "cell_ang": [[12.547, 0.0, 0.0], [-1.763, 12.492, 0.0], [0.0, 0.0, 27.0]], "adsorbate": ["Si -1.86 1.63 1.98", "H -0.84 2.13 2.96", "H -0.81 0.37 1.60", "H -2.68 0.53 2.58", "C -3.54 5.20 3.56", "C -2.62 4.04 3.24", "N -3.20 3.00 2.35", "C -4.45 2.43 2.91", "C -4.38 2.00 4.38", "H -3.01 5.91 4.20", "H -4.44 4.88 4.10", "H -3.86 5.72 2.66", "H -1.71 4.41 2.76", "H -2.30 3.56 4.18", "H -4.72 1.57 2.30", "H -5.26 3.16 2.79", "H -4.28 2.84 5.06", "H -5.31 1.48 4.63", "H -3.55 1.31 4.55"], "nearest_atoms_of_the_slab": ["Ti 0.00 0.00 0.00", "Ti -3.30 3.26 0.21", "Si -0.65 2.77 0.03", "Si -4.32 5.80 0.00", "Si -3.61 0.72 -0.15", "Si -1.55 5.23 -0.02", "Si -6.17 3.76 -0.04", "Si -1.58 -2.27 -0.04", "Si -6.08 0.14 -0.28", "Si 1.76 1.94 0.02", "Ti -2.45 7.78 -0.03", "Si 0.96 -2.38 -0.07", "Si -5.15 8.16 0.05", "Ti -4.32 -1.74 -0.03", "Si -0.41 1.35 -2.08", "Si 2.69 -0.42 0.09", "Si -7.58 0.31 -2.18", "Si -6.86 -1.85 0.78"]}}, "as_the_other_functionals_relaxed_it": {"rev-vdW-DF2": {"lattice_longer_by_percent": 0.6, "binding": "Its N is bonded to 1 Ti of the surface; 1 of its H is bonded to 1 Ti of the surface; its Si is bonded to 1 Si of the surface. Within the slab 1 Si–Si and 3 Si–Ti bonds opened and 1 Si–Si bond formed.", "bond_from_its_N_to_Ti_ang": 2.16}}, "orbital_levels_from_the_vacuum_eV": {"about": "An empty level within 1.2 eV of the vacuum is left out.", "r²SCAN+rVV10": {"free_adsorbate": {"highest_filled": -5.28}}}, "runs_below": "They are those on the slab with its adsorbate, and any that ran out of memory. The references' had like inputs, and are left out with their warnings. The first steps were stopped after six on purpose, which the DFT code can call a failure.", "run_times": ["relaxations with a learned potential, and not DFT (115 atoms): 38 s on one shared H100.", "search for poses with the learned potential PET-MAD-S 1.6.0 and D3 (115 atoms): 1,630 s on 16 vCPUs (AMD EPYC).", "r²SCAN+rVV10 first steps from several poses in the DFT code, 3 runs (115 atoms): 1,362 to 4,005 s each on 8 vCPUs (Intel Xeon).", "r²SCAN+rVV10 relaxation, 4 runs (115 atoms): 295 to 1,260 s each on 8 vCPUs (AMD EPYC, Intel Xeon).", "r²SCAN+rVV10 single point, 5 runs (115 atoms): 316 to 717 s each on 16 vCPUs (AMD EPYC, Intel Xeon).", "rev-vdW-DF2 relaxation (115 atoms): 288 s on 8 vCPUs (AMD EPYC).", "rev-vdW-DF2 single point (115 atoms): 80 s on 16 vCPUs (AMD EPYC).", "vdW-DF2 relaxation (115 atoms): 1,150 s on 8 vCPUs (Intel Xeon).", "vdW-DF2 single point (115 atoms): 78 s on 16 vCPUs (AMD EPYC).", "optB88-vdW relaxation (115 atoms): 542 s on 8 vCPUs (AMD EPYC).", "optB88-vdW single point (115 atoms): 590 s on 16 vCPUs (Intel Xeon)."]}